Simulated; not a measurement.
{"formula": "Cr2S3", "space_group": "P-1", "property": "orbital make-up of the electronic states", "method": {"name": "r²SCAN, with Löwdin's projections of the states", "program": "our DFT code", "known_error": "In our tests on 61 crystals, our DFT code and VASP agreed within 0.05 eV on a centre and 1 point on a share nine times in ten, but another choice of orbitals often changes a share by 10 to 60% of itself, and typically moves a centre by 0.1 eV, or by 0.3 for an early metal's d and 0.7 for a metal's p."}, "notes": ["Our DFT code projects the states on free atoms' orbitals, made orthogonal by Löwdin's method, and our own script averages over energy, so counts and shares are approximate.", "A shell's centre is the mean energy of the middle 80% of its filled states, over all its element's atoms, and its marks are the means around their 10% and 90% points. Its count includes its share of the bonds, so a formally empty shell has one too.", "Energies are from the valence-band top, and states are counted down to −17 eV. A shell may have gaps between its marks, so its centre is a mean and needn't be a level. Weight in a distant band can pull a mark far out, and the centre too.", "The shares of the highest filled and the lowest empty state are means over any states that are degenerate with them. Those within 0.3 eV can differ, since a flatter band nearby can outweigh that state.", "The rest of the states lies in shells that aren't named, such as most elements' outer s, or in no orbital, as between the atoms. Most metals' empty p shells aren't projected on, so their neighbours' counts and shares take in part of that weight.", "The remaining notes are on the crystal's structure and ground state.", "r²SCAN can choose the wrong magnetic order, or give one to a crystal that really has none."], "caution": "The crystal's structure or ground state is in some doubt; see the notes after the results.", "values": {"filled_shells": {"Cr 3d": {"electrons_per_atom": 4.7, "centre_eV": -2.3, "lower_mark_eV": -5.6, "upper_mark_eV": -0.6}, "S 3p": {"electrons_per_atom": 4.6, "centre_eV": -3.13, "lower_mark_eV": -5.3, "upper_mark_eV": -0.8}}, "shares_within_0.3_eV_of_the_valence_band_top_percent": {"S 3p": 59, "Cr 3d": 38, "the rest": 3}, "shares_within_0.3_eV_of_the_conduction_band_bottom_percent": {"Cr 3d": 71, "S 3p": 20, "the rest": 10}, "shares_of_the_highest_filled_state_percent": {"S 3p": 72, "Cr 3d": 25, "the rest": 3}, "shares_of_the_lowest_empty_state_percent": {"Cr 3d": 74, "S 3p": 14, "the rest": 11}}, "structure": {"cell": {"a": 6.533, "b": 6.896, "c": 8.126, "alpha": 90.56, "beta": 104.48, "gamma": 105}, "sites": [["Cr", "2i", -0.0022, 0.2568, 0.4774], ["Cr", "2i", 0.3149, 0.0678, 0.8399], ["Cr", "2i", 0.3231, 0.5933, 0.8255], ["Cr", "2i", 0.3281, 0.826, 0.3243], ["S", "2i", 0.0532, 0.7605, 0.8155], ["S", "2i", 0.0582, 0.2689, 0.7872], ["S", "2i", 0.2722, 0.57, 0.5233], ["S", "2i", 0.2756, 0.0652, 0.527], ["S", "2i", 0.3976, 0.0941, 0.1414], ["S", "2i", 0.4114, 0.6093, 0.1334]], "relaxed_in": "r²SCAN", "starting_structure": "a guess, made by putting other elements into another crystal's structure, and relaxing or resizing it with learned potentials"}, "ground_state": {"method": "r²SCAN", "program": "our DFT code", "energy_above_hull_meV_per_atom": 16, "magnetic_order": "antiferromagnetic"}, "notes_on_the_results": {"notes": ["The remaining notes are on the crystal's structure and ground state.", "The crystal lies 16 meV per atom above another structure of this formula, a measured one (COD 9007441) in space group R-3.", "Against the structure on which the magnetic orders were first compared, the lowest one's relaxation strains the crystal by up to 1.4% and shifts atoms by up to 0.11 Å.", "Without a U, the gap in r²SCAN of a compound with moments on an open d shell can be several times too narrow."]}, "run_times": {"this_property": ["Our DFT code, r²SCAN single point with density of states (20 atoms, 100 k-points, 567-point k-mesh for the density of states, spin-polarised): 4.3 min on 16 vCPUs (AMD EPYC)."]}}